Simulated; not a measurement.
{"material": "GaSe-type GaInS₂ (S–In–Ga–S from the bottom) on GaSe-type GaInS₂ (S–Ga–In–S from the bottom), antiparallel", "series": ["One layer on GaSe-type GaInS₂ (S–Ga–In–S from the bottom), antiparallel, on a common lattice: the upper layer changes", "GaSe-type GaInS₂ (S–In–Ga–S from the bottom) on one layer, antiparallel, on a common lattice: the lower layer changes", "Bilayers of one compound, of GaSe's type, with a centre of inversion: the compound changes"], "method": "Plane-wave PAW DFT in VASP, with static nuclei and a dipole correction, for a free-standing stack. It's relaxed in r²SCAN+rVV10 at 480 eV and 12×12 k-points, and again in each of rev-vdW-DF2, optB86b-vdW and LDA, on that method's own lattice. The lattice is the lone layer's. HSE06-D3(BJ) gives single points on the r²SCAN+rVV10 structures, at 350 eV and 9×9 k-points. Levels are generalised Kohn–Sham ones, on the mesh and the lines of symmetry, or for HSE06 on its mesh and at the main method's edges and valleys. Spin–orbit coupling is left out unless it's named, and starts with spin were tried in r²SCAN+rVV10. Each layer's type of structure is assumed, and it may never have been made in that form. The whole upper layer is shifted along the cell's long diagonal, and at each shift only its mean place in the plane is held. Each stacking keeps its symmetry, which in the hollows is threefold. Barriers and stresses are read from a Fourier series through those energies and slopes. Real bilayers switch by moving their walls, so the barrier gives no coercive field. The FFT grids are set by hand, so that compared runs share them, and VASP warns wherever one is under its accurate size.", "definitions": "In the eclipsed stacking the facing anions lie over each other, and the hollow ones are a third and two thirds of the cell's long diagonal from it. A stacking's letters are its planes' sites from the bottom, with capitals for the anions and a space between layers. Two layers are parallel if the sites run the same way from the first plane of each to its second. The binding energy is against the layers alone on the same lattice, per area of one interface, and a spacing is between the facing planes of atoms.", "known_errors": ["Against measurements, r²SCAN+rVV10's mean absolute error, as a share of their mean, is 16% for the steps of BN's and four dichalcogenides' parallel stacks of 2 to 6 layers (chiefly Wang et al., arXiv:2108.07659, and Cao et al., arXiv:2407.20303; 14 values, mostly too low; 18% in changes between like cases, with 13 of 16 the right way; mark met); 2.8% for a BN bilayer's steps up to 1.7 GPa (arXiv:2609.30491; 5 values, mostly too high; 13% in changes between like cases, with 10 of 10 the right way; mark met); 6% for the splittings at K between the layers of WSe₂ (2 values; 36% in changes between like cases, with 1 of 1 the right way; mark met); 7% for bilayers' shear modes (10 values, mostly too low; 29% in changes between like cases, with 4 of 4 the right way; mark met); 6% for their breathing modes (7 values, mostly too low; 48% in changes between like cases, with 5 of 5 the right way; mark met); 51% for a shear wall's width in WS₂ (Weston et al., arXiv:1911.12664, who don't define it; 1 value, too high; mark missed); 0.3% for hexagonal layers' lattice constants, against their bulk crystals' (11 values, mostly too high; 2.2% in changes between like cases, with 53 of 53 the right way; mark met); 1.6% for the distances between layers' middles, against their bulk crystals' (13 values, mostly too high; 3.4% in changes between like cases, with 67 of 67 the right way; mark met). The marks are our own, and were set beforehand.", "Barriers and binding energies weren't checked against measurements. In an early sample of these bilayers, the bridge's energy differs from the RPA's by 6% (40 cases, and 30% at worst) in r²SCAN+rVV10, and by 77% (40 cases, mostly above, and 124% at worst) in HSE06-D3(BJ). Neither the RPA nor HSE06-D3(BJ) has its own spacings, on which that energy depends steeply.", "The LDA has no long-range dispersion. Its binding energies in an early sample of bilayers differ from r²SCAN+rVV10's by 34% (144 cases, mostly below, and 50% at worst).", "In an early sample, Quantum ESPRESSO differs from VASP by 7% (47 cases, mostly below, and at worst −9.9 against +1.9 mV) in the step, and 11% (56 cases, mostly below, and 18% at worst) in the bridge's energy. Each such percentage is the sum of the differences' sizes over the sum of the values'. A later case can differ by more than the sample's worst.", "A Janus layer's own step differs between the codes through Quantum ESPRESSO's potentials, which were made for PBE. In one MoSSe layer its step is 11% under VASP's with PseudoDojo's and 5% over with SG15's, while harder potentials move VASP's by under 2%.", "Band edges and gaps weren't checked against measurements. These methods' gaps, HSE06's included, are usually under a free layer's quasiparticle gap."], "layers_from_the_bottom": [{"layer": "GaSe-type GaInS₂ (S–Ga–In–S from the bottom)", "structure": "of GaSe's type", "r²SCAN+rVV10": {"own_lattice_constant_A": 3.709, "strain_percent": 0.0, "size_of_its_own_step_V": 0.405}}, {"layer": "GaSe-type GaInS₂ (S–In–Ga–S from the bottom)", "structure": "of GaSe's type", "r²SCAN+rVV10": {"own_lattice_constant_A": 3.709, "strain_percent": 0.0, "size_of_its_own_step_V": 0.405}}], "symmetry": "The pair has a centre of inversion at every shift, so no stacking has a dipole, and it isn't a sliding ferroelectric.", "lattice_constant_A": {"r²SCAN+rVV10": 3.709, "rev-vdW-DF2": 3.734, "optB86b-vdW": 3.724, "LDA": 3.66}, "binding_energy_in_the_lower_hollow_meV_per_A2": {"r²SCAN+rVV10": 15.33, "LDA": 9.07}, "stackings": {"first hollow": {"sites": "AbbA BaaB", "spacing_A": {"r²SCAN+rVV10": 3.095, "rev-vdW-DF2": 3.025, "optB86b-vdW": 3.032, "LDA": 2.913}, "upward_force_left_on_the_upper_layer_eV_per_A_per_cell": {"HSE06-D3(BJ)": -0.075}, "shear_mode_of_rigid_layers_per_cm": {"r²SCAN+rVV10": 14.7, "rev-vdW-DF2": 14.3, "optB86b-vdW": 14.3, "LDA": 14.9}, "breathing_mode_of_rigid_layers_per_cm": {"r²SCAN+rVV10": 28.8, "rev-vdW-DF2": 29.2, "optB86b-vdW": 29.1, "LDA": 29.6}, "gap_eV": {"r²SCAN+rVV10": 2.016, "rev-vdW-DF2": 1.417, "rev-vdW-DF2 with spin–orbit coupling": 1.416, "optB86b-vdW": 1.501, "LDA": 1.569, "HSE06": 2.489}, "valence_and_conduction_edges_against_the_vacuum_above_eV": {"r²SCAN+rVV10": [-6.135, -4.119], "rev-vdW-DF2": [-6.095, -4.679], "rev-vdW-DF2 with spin–orbit coupling": [-6.093, -4.678], "optB86b-vdW": [-6.066, -4.564], "LDA": [-5.995, -4.426], "HSE06": [-6.419, -3.93]}, "their_places": {"r²SCAN+rVV10": ["0.21 of the way from Γ to K, with 50% and 50% on the layers from the bottom", "Γ, with 50% and 50% on the layers from the bottom"], "rev-vdW-DF2 with spin–orbit coupling": ["0.21 of the way from Γ to K, with 50% and 50% on the layers from the bottom", "Γ, with 50% and 50% on the layers from the bottom"], "HSE06": ["0.21 of the way from Γ to K, with 50% and 50% on the layers from the bottom", "Γ, with 50% and 50% on the layers from the bottom"]}}, "second hollow": {"sites": "AbbA CbbC", "energy_over_the_first_hollow_meV_per_cell": {"r²SCAN+rVV10": 5.78, "rev-vdW-DF2": 1.16, "optB86b-vdW": 1.58, "LDA": 5.83, "HSE06-D3(BJ)": 1.68}, "spacing_A": {"r²SCAN+rVV10": 3.085, "rev-vdW-DF2": 2.984, "optB86b-vdW": 3.0, "LDA": 2.864}, "upward_force_left_on_the_upper_layer_eV_per_A_per_cell": {"HSE06-D3(BJ)": -0.076}, "shear_mode_of_rigid_layers_per_cm": {"r²SCAN+rVV10": 14.0, "rev-vdW-DF2": 14.9, "optB86b-vdW": 14.7, "LDA": 15.2}, "breathing_mode_of_rigid_layers_per_cm": {"r²SCAN+rVV10": 26.6, "rev-vdW-DF2": 26.9, "optB86b-vdW": 26.8, "LDA": 26.3}, "gap_eV": {"r²SCAN+rVV10": 2.005, "rev-vdW-DF2": 1.394, "rev-vdW-DF2 with spin–orbit coupling": 1.393, "optB86b-vdW": 1.483, "LDA": 1.537, "HSE06": 2.479}, "valence_and_conduction_edges_against_the_vacuum_above_eV": {"r²SCAN+rVV10": [-6.123, -4.118], "rev-vdW-DF2": [-6.072, -4.678], "rev-vdW-DF2 with spin–orbit coupling": [-6.07, -4.676], "optB86b-vdW": [-6.045, -4.562], "LDA": [-5.961, -4.424], "HSE06": [-6.407, -3.928]}, "their_places": {"r²SCAN+rVV10": ["0.21 of the way from Γ to K, with 50% and 50% on the layers from the bottom", "Γ, with 50% and 50% on the layers from the bottom"], "rev-vdW-DF2 with spin–orbit coupling": ["0.21 of the way from Γ to K, with 50% and 50% on the layers from the bottom", "Γ, with 50% and 50% on the layers from the bottom"], "HSE06": ["0.21 of the way from Γ to K, with 50% and 50% on the layers from the bottom", "Γ, with 50% and 50% on the layers from the bottom"]}}, "bridge": {"sites": "midway between the hollows", "energy_over_the_first_hollow_meV_per_cell": {"r²SCAN+rVV10": 16.62, "LDA": 16.34, "HSE06-D3(BJ)": 21.36}, "spacing_A": {"r²SCAN+rVV10": 3.204, "LDA": 3.026}, "upward_force_left_on_the_upper_layer_eV_per_A_per_cell": {"HSE06-D3(BJ)": -0.076}}, "eclipsed": {"sites": "AbbA AccA", "energy_over_the_first_hollow_meV_per_cell": {"r²SCAN+rVV10": 69.45, "optB86b-vdW": 70.83, "LDA": 57.41, "HSE06-D3(BJ)": 101.39}, "spacing_A": {"r²SCAN+rVV10": 3.717, "rev-vdW-DF2": 3.626, "optB86b-vdW": 3.615, "LDA": 3.581}, "upward_force_left_on_the_upper_layer_eV_per_A_per_cell": {"HSE06-D3(BJ)": -0.071}}}, "sliding_between_the_hollows": {"methods_agree_on_the_lower_hollow": "yes", "barrier_from_the_lower_hollow_meV_per_cell": {"r²SCAN+rVV10": 16.79, "LDA": 16.71}, "barrier_from_the_lower_hollow_meV_per_A2": {"r²SCAN+rVV10": 1.409, "LDA": 1.44}, "barrier_from_the_higher_hollow_meV_per_cell": {"r²SCAN+rVV10": 11.01, "LDA": 10.88}, "largest_shear_stress_out_of_the_lower_hollow_MPa": {"r²SCAN+rVV10": 311.0, "optB86b-vdW": 287.0, "LDA": 305.0}}, "r²SCAN+rVV10_along_the_long_diagonal": {"shift_from_the_eclipsed_stacking_A": [0.0, 1.071, 2.142, 2.677, 3.212, 3.748, 4.283, 5.354], "energy_meV_per_cell": [69.45, 43.48, 0.0, 8.45, 16.62, 12.85, 5.78, 45.29], "spacing_A": [3.717, 3.439, 3.095, 3.153, 3.204, 3.153, 3.085, 3.447]}, "r²SCAN+rVV10_structure_in_the_first_hollow": {"cell_A": [[3.2124, -1.8547, 0.0], [3.2124, 1.8547, 0.0], [0.0, 0.0, 28.0]], "fractional_positions": {"S": "0.0000 0.0000 0.2696; 0.0000 0.0000 0.4447; 0.3333 0.3333 0.5553; 0.3333 0.3333 0.7304", "Ga": "0.3333 0.3333 0.3061; 0.0000 0.0000 0.6939", "In": "0.3333 0.3333 0.3996; 0.0000 0.0000 0.6004"}}, "run_times": ["r²SCAN+rVV10 relaxation in VASP, 3 runs (4 atoms): 318 to 598 s each on 8 vCPUs (AMD EPYC, Intel Xeon).", "r²SCAN+rVV10 relaxation in VASP, 3 runs (8 atoms): 620 to 816 s each on 16 vCPUs (AMD EPYC, Intel Xeon).", "r²SCAN+rVV10 relaxation in VASP, 6 runs (8 atoms): 385 to 1,034 s each on 32 vCPUs (AMD EPYC).", "r²SCAN+rVV10 single point and bands in VASP, 2 runs (8 atoms): 246 to 263 s each on 32 vCPUs (AMD EPYC).", "r²SCAN+rVV10 single points in VASP, 2 runs (8 atoms): 1,368 to 3,015 s each on 16 vCPUs (AMD EPYC).", "rev-vdW-DF2 relaxation in VASP, 5 runs (4 to 8 atoms): 107 to 643 s each on 8 vCPUs (AMD EPYC).", "rev-vdW-DF2 relaxation in VASP, 5 runs (8 atoms): 294 to 469 s each on 16 vCPUs (AMD EPYC, Intel Xeon).", "rev-vdW-DF2 single point and bands in VASP, 2 runs (8 atoms): 188 to 249 s each on 16 vCPUs (AMD EPYC).", "rev-vdW-DF2 single point and bands with spin–orbit coupling in VASP, 2 runs (8 atoms): 538 to 735 s each on 32 vCPUs (AMD EPYC).", "rev-vdW-DF2 single points in VASP, 2 runs (8 atoms): 738 to 796 s each on 8 vCPUs (AMD EPYC, Intel Xeon).", "optB86b-vdW relaxation in VASP, 5 runs (4 to 8 atoms): 60 to 629 s each on 8 vCPUs (AMD EPYC, Intel Xeon).", "optB86b-vdW relaxation in VASP, 5 runs (8 atoms): 334 to 489 s each on 16 vCPUs (AMD EPYC, Intel Xeon).", "optB86b-vdW single point and bands in VASP, 2 runs (8 atoms): 158 to 178 s each on 16 vCPUs (AMD EPYC).", "optB86b-vdW single points in VASP, 2 runs (8 atoms): 718 to 772 s each on 8 vCPUs (AMD EPYC).", "LDA relaxation in VASP, 5 runs (4 to 8 atoms): 72 to 355 s each on 8 vCPUs (AMD EPYC).", "LDA relaxation in VASP, 5 runs (8 atoms): 235 to 348 s each on 16 vCPUs (AMD EPYC, Intel Xeon).", "LDA single point and bands in VASP, 2 runs (8 atoms): 114 to 135 s each on 16 vCPUs (AMD EPYC, Intel Xeon).", "LDA single points in VASP, 2 runs (8 atoms): 415 to 621 s each on 8 vCPUs (AMD EPYC).", "HSE06-D3(BJ) single point in VASP, 4 runs (8 atoms): 1,378 to 3,104 s each on 32 vCPUs (AMD EPYC).", "r²SCAN+rVV10 single points with spin in VASP, 2 runs (8 atoms): 1,202 to 1,246 s each on 16 vCPUs (AMD EPYC).", "r²SCAN+rVV10 single points of the layers, together and alone, in VASP, 2 runs (8 atoms): 376 to 537 s each on 16 vCPUs (AMD EPYC, Intel Xeon)."]}